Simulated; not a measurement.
{"series": "Capture at the (+1/0) level of O_i in crystalline InGaZnO₄, with Ga and Zn ordered in rows, alone and with a neighbouring defect", "what_changes": "the neighbour", "about": "These values are gathered from the members' own records, and the series may have further members that aren't given here. A pair of members is compared in the methods that have both. The methods disagree on it if two put it in opposite orders, each by more than any stated margin, and it's otherwise too close to tell if one is within that margin. Signs are counted likewise. A percentage is null where the mean size is within the margin. Agreement between methods doesn't show that they're right.", "quantities": [{"quantity": "the level above the valence band, in eV", "methods_and_checks": ["DFT, in supercells of 120 to 224 sites, with the screened hybrid HSE06, r²SCAN with 1/ε∞ of exact exchange (DD-r²SCAN), the middle-range hybrid HISS and plain r²SCAN. Each has its own band edges and its own curves, along the line between the two charges' minima. A small v is a vacancy. HSE06's levels passed their lab check, missing 55 measured ones, mostly in Si, Ge and GaN, by 0.13 eV on average (10% of the gap), while HISS's and r²SCAN's failed it. HSE06's differences within a host missed by 0.14 eV, nearly their own mean size, its only three in oxides were about 0.4 eV too shallow, and no gate oxide or silicon nitride was checked."], "members": [{"member": "O_i", "note": "It's outside the gap in r²SCAN.", "HSE06": 0.76, "DD-r²SCAN": 1.28, "HISS": 1.22, "r²SCAN": -0.13}, {"member": "O_i–O_i", "note": "+1 is never the stable charge. Its own record has further notes. It's outside the gap in r²SCAN.", "HSE06": 0.74, "DD-r²SCAN": 1.23, "HISS": 1.16, "r²SCAN": -0.04}, {"member": "Mg_Zn–O_i", "note": "Its own record has further notes. It's outside the gap in r²SCAN.", "HSE06": 0.85, "DD-r²SCAN": 1.39, "HISS": 1.3}, {"member": "Al_Ga–O_i", "note": "It's outside the gap in r²SCAN.", "HSE06": 0.74, "DD-r²SCAN": 1.27, "HISS": 1.19, "r²SCAN": -0.14}], "agreement": {"margin": 0.03, "all methods": {"on_each_member's_sign": {"agree": 1, "disagree": 3}, "on_each_pair's_order": {"agree": 3, "disagree": 2, "too_close_to_tell": 1}}, "DD-r²SCAN against HSE06": {"on_each_member's_sign": {"agree": 4, "disagree": 0}, "on_each_pair's_order": {"agree": 3, "disagree": 0, "too_close_to_tell": 3}, "mean_difference": 0.52, "mean_absolute_difference_as_percent_of_the_mean_size": 67.3, "mean_absolute_difference_in_changes_between_members_as_percent_of_their_mean_size": 45.7}, "HISS against HSE06": {"on_each_member's_sign": {"agree": 4, "disagree": 0}, "on_each_pair's_order": {"agree": 3, "disagree": 0, "too_close_to_tell": 3}, "mean_difference": 0.445, "mean_absolute_difference_as_percent_of_the_mean_size": 57.6, "mean_absolute_difference_in_changes_between_members_as_percent_of_their_mean_size": 34.3}, "r²SCAN against HSE06": {"on_each_member's_sign": {"agree": 0, "disagree": 3}, "on_each_pair's_order": {"agree": 0, "disagree": 0, "too_close_to_tell": 3}, "mean_difference": -0.85, "mean_absolute_difference_as_percent_of_the_mean_size": 113.8, "mean_absolute_difference_in_changes_between_members_as_percent_of_their_mean_size": null}}}, {"quantity": "the mean of the two charges' relaxation energies, in eV", "methods_and_checks": ["DFT, in supercells of 120 to 224 sites, with the screened hybrid HSE06, r²SCAN with 1/ε∞ of exact exchange (DD-r²SCAN), the middle-range hybrid HISS and plain r²SCAN. Each has its own band edges and its own curves, along the line between the two charges' minima. A small v is a vacancy. These missed their lab check: 20 in HSE06, mostly in GaN, were too large by 0.17 eV on average (53% of their mean), as an offset and not a factor, though changes within a host were good to 28%."], "members": [{"member": "O_i", "note": "HSE06's, DD-r²SCAN's and r²SCAN's rest on an extended curve.", "HSE06": 1.35, "DD-r²SCAN": 1.46, "HISS": 1.54}, {"member": "O_i–O_i", "note": "+1 is never the stable charge. Its own record has further notes. HSE06's and r²SCAN's rest on an extended curve.", "HSE06": 1.44, "DD-r²SCAN": 1.57, "HISS": 1.71}, {"member": "Mg_Zn–O_i", "note": "Its own record has further notes. HSE06's rests on an extended curve.", "HSE06": 1.49, "DD-r²SCAN": 1.57, "HISS": 1.69}, {"member": "Al_Ga–O_i", "note": "HSE06's, DD-r²SCAN's and r²SCAN's rest on an extended curve.", "HSE06": 1.35, "DD-r²SCAN": 1.47, "HISS": 1.55}]}, {"quantity": "the classical barrier to capturing an electron, in eV, where the level is in the gap and the curves give one under 2.5", "methods_and_checks": ["DFT, in supercells of 120 to 224 sites, with the screened hybrid HSE06, r²SCAN with 1/ε∞ of exact exchange (DD-r²SCAN), the middle-range hybrid HISS and plain r²SCAN. Each has its own band edges and its own curves, along the line between the two charges' minima. A small v is a vacancy. These missed their lab check: half of 16 in HSE06 were 0.12 to 2.3 eV where the measured activation energy is under 0.09, so a high one doesn't show that the real capture is slow."], "members": [{"member": "O_i", "HSE06": 0.09}, {"member": "O_i–O_i", "note": "+1 is never the stable charge. Its own record has further notes."}, {"member": "Mg_Zn–O_i", "note": "Its own record has further notes."}, {"member": "Al_Ga–O_i", "HSE06": 0.09}]}, {"quantity": "the classical barrier to capturing a hole, in eV, where the level is in the gap and the curves give one under 2.5", "methods_and_checks": ["DFT, in supercells of 120 to 224 sites, with the screened hybrid HSE06, r²SCAN with 1/ε∞ of exact exchange (DD-r²SCAN), the middle-range hybrid HISS and plain r²SCAN. Each has its own band edges and its own curves, along the line between the two charges' minima. A small v is a vacancy. These missed their lab check: half of 16 in HSE06 were 0.12 to 2.3 eV where the measured activation energy is under 0.09, so a high one doesn't show that the real capture is slow."], "members": [{"member": "O_i", "note": "HSE06's and DD-r²SCAN's rest on an extended curve.", "HSE06": 0.05, "DD-r²SCAN": 0.0, "HISS": 0.01}, {"member": "O_i–O_i", "note": "+1 is never the stable charge. Its own record has further notes. HSE06's, DD-r²SCAN's and HISS's rest on an extended curve.", "HSE06": 0.05, "DD-r²SCAN": 0.0, "HISS": 0.02}, {"member": "Mg_Zn–O_i", "note": "Its own record has further notes. HSE06's and DD-r²SCAN's rest on an extended curve.", "HSE06": 0.05, "DD-r²SCAN": 0.0, "HISS": 0.01}, {"member": "Al_Ga–O_i", "note": "HSE06's and DD-r²SCAN's rest on an extended curve.", "HSE06": 0.05, "DD-r²SCAN": 0.0, "HISS": 0.01}], "agreement": {"margin": 0.03, "all methods": {"on_each_member's_sign": {"agree": 0, "disagree": 0, "too_close_to_tell": 4}, "on_each_pair's_order": {"agree": 0, "disagree": 0, "too_close_to_tell": 6}}, "DD-r²SCAN against HSE06": {"on_each_member's_sign": {"agree": 0, "disagree": 0, "too_close_to_tell": 4}, "on_each_pair's_order": {"agree": 0, "disagree": 0, "too_close_to_tell": 6}, "mean_difference": -0.05, "mean_absolute_difference_as_percent_of_the_mean_size": 100.0, "mean_absolute_difference_in_changes_between_members_as_percent_of_their_mean_size": null}, "HISS against HSE06": {"on_each_member's_sign": {"agree": 0, "disagree": 0, "too_close_to_tell": 4}, "on_each_pair's_order": {"agree": 0, "disagree": 0, "too_close_to_tell": 6}, "mean_difference": -0.0375, "mean_absolute_difference_as_percent_of_the_mean_size": 75.0, "mean_absolute_difference_in_changes_between_members_as_percent_of_their_mean_size": null}}}]}